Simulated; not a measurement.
{"formula": "CsAgTeF6", "space_group": "P1", "property": "relaxed structure and formation energy", "method": {"name": "r²SCAN", "program": "dft", "known_error": "On oxides and halides in our tests, it missed measured formation enthalpies by 0.07 eV per atom and volumes by 1% on average. Its competing phases and elements may have used any of our builds. Put on one zero, their energies agreed within 0.13 meV per atom in nine of ten, but about one magnetic run in fifty ended in another state."}, "notes": ["The values with spin–orbit coupling rest on a further run, with no atom moved. All the others leave it out.", "The hull is built from a list of measured and predicted phases of these elements, in the same method. Most of those were relaxed by a learned potential and then loosely by DFT, which in a few left the potential's cell as it was.", "In our tests the cohesive energies of 22 transition metals missed by 0.4 eV per atom on average, and a compound carries its elements' errors in proportion.", "A label such as F1 counts that element's sites, in the structure's order.", "The formation energy is relative to bcc Cs, fcc Ag, trigonal Te and F₂ molecules.", "Our list of phases has no other structure of this formula, so none was compared.", "r²SCAN puts Cu's and Ag's filled d levels too high, so such a compound's gap is typically 1 to 2 eV too narrow, and can close."], "caution": "Some of these results are doubtful; see the notes after them.", "structure": {"cell": {"a": 4.668, "b": 6.306, "c": 6.503, "alpha": 113.01, "beta": 91.71, "gamma": 89.64}, "sites": [["Cs", "1a", 0, 0, 0], ["Ag", "1a", 0.5862, 0.3156, 0.6798], ["Te", "1a", 0.5813, 0.6648, 0.3588], ["F", "1a", 0.4705, 0.3302, 0.2806], ["F", "1a", 0.4825, 0.6585, 0.0487], ["F", "1a", 0.4653, 1.0056, 0.7197], ["F", "1a", 0.9037, 0.51, 0.1929], ["F", "1a", 0.8054, 0.6008, 0.5979], ["F", "1a", 0.8487, 0.9233, 0.4086]], "relaxed_in": "r²SCAN", "before_relaxation": {"source": "a calculated one from the Alexandria database", "space_group": "P1", "cell": {"a": 5.31, "b": 6.526, "c": 6.545, "alpha": 119.28, "beta": 90.28, "gamma": 90.23}, "sites": [["Cs", "1a", 0, 0, 0], ["Ag", "1a", 0.4933, 0.3353, 0.6717], ["Te", "1a", 0.5264, 0.6683, 0.3381], ["F", "1a", 0.3846, 0.3478, 0.3261], ["F", "1a", 0.3895, 0.6766, 0.0256], ["F", "1a", 0.3953, 0.9782, 0.6598], ["F", "1a", 0.7628, 0.4527, 0.0957], ["F", "1a", 0.7629, 0.6337, 0.5552], ["F", "1a", 0.7689, 0.9135, 0.3672]]}}, "values": {"formation_energy_eV_per_atom": -2.188, "energy_above_hull_meV_per_atom": 82, "cohesive_energy_eV_per_atom": 3.42, "band_gap_eV": 3.77, "gap_is_direct": false, "least_direct_gap_eV": 3.83, "density_g_per_cm3": 4.55, "volume_Å3_per_atom": 19.57, "magnetic_order": "none", "formation_energy_with_spin_orbit_eV_per_atom": -2.179, "band_gap_with_spin_orbit_eV": 3.69, "least_direct_gap_with_spin_orbit_eV": 3.75, "dimensions_of_bonding": 3, "is_polar": true, "nearest_neighbours_Å": {"Te–F": 1.91, "Ag–F": 2.15, "Cs–F": 2.89}, "neighbours": {"Cs": "9 F at 2.89 to 3.35 Å [2 more F at 3.73 to 3.80 Å]", "Ag": "5 F at 2.15 to 2.72 Å", "Te": "6 F (5 at 1.91 to 2.04 and 1 at 2.56 Å)", "F1 and F2": "1 Te at 2.03 to 2.04 Å, 1 Ag at 2.58 to 2.67 Å (Te–F–Ag 98 to 124°) and 2 Cs at 3.06 to 3.35 Å", "F3": "1 Ag at 2.15 Å, 1 Te at 2.56 Å (Ag–F–Te 108°) and 2 Cs at 2.89 and 3.05 Å", "F4": "1 Te at 1.91 Å and 1 Cs at 3.00 Å", "F5": "1 Te at 2.02 Å, 1 Ag at 2.32 Å (Te–F–Ag 111°) and 1 Cs at 2.96 Å", "F6": "1 Te at 1.98 Å, 1 Ag at 2.72 Å and 1 Cs at 2.99 Å"}, "shortest_distances_of_other_pairs_Å": {"Cs–Ag": 3.87}, "lowest_mixture_of_other_formulas": [{"formula": "CsTeF5", "space_group": "Pnma", "share_of_atoms": 0.778, "formation_energy_eV_per_atom": -2.588, "structure_is_from": "the Materials Project"}, {"formula": "AgF", "space_group": "P6_3/mmc", "share_of_atoms": 0.222, "formation_energy_eV_per_atom": -1.159, "structure_is_from": "our own calculations"}], "energy_above_that_mixture_meV_per_atom": 82}, "notes_on_the_results": {"notes": ["DFT reaches this structure both by itself and after a learned potential has taken the relaxation's first steps. No distortion of lower symmetry was looked for, except any that an order of spins or orbitals brings, so the crystal may be unstable against one.", "The crystal's relaxation moved far from the starting structure.", "Through its 5 F, Ag shares edges with 2 Te, and a corner with 1 Te. Through its 6 F, Te shares edges with 2 Ag, and a corner with 1 Ag. That count leaves out Cs.", "The AgF in the mixture lies 20 meV per atom below a measured form, which is in space group Fm-3m (COD 9008598).", "No moments survive from a start with parallel spins.", "The band gap is indirect, from the zone-boundary point k = (0.5, 0, −0.5) to the zone-boundary point k = (0, 0, 0.5). The least direct gap lies at the zone-boundary point k = (0, 0, 0.5). Here k is in the reciprocal axes of the conventional cell."]}, "run_times": {"relaxation_and_ground_state": ["The learned potential PET-MAD, first guess at the structure, which DFT may not use (9 atoms): 13 s on 4 vCPUs (AMD EPYC).", "r²SCAN single point, 3 runs (9 atoms): from 14 s (36 k-points) to 36 s (60 k-points, spin-polarised) on 4 vCPUs (Intel Xeon), summing to 75 s.", "r²SCAN single point (9 atoms, 240 k-points): 19 s on 16 vCPUs (Intel Xeon).", "r²SCAN relaxation, 4 runs (9 atoms): from 8 s (60 k-points, 2 steps) to 64 s (64 k-points, 25 steps) on 16 vCPUs (Intel Xeon), summing to 1.8 min.", "r²SCAN relaxation, 2 runs (9 atoms, 36 k-points): 16 s (2 steps) and 37 s (9 steps) on 4 vCPUs (Intel Xeon).", "r²SCAN single point with band energies (9 atoms, 60 k-points, bands at 215 k-points): 13 s on 16 vCPUs (Intel Xeon).", "r²SCAN single point with band energies, 2 runs (9 atoms, 60 k-points): 16 s (bands at 38 k-points) and 23 s (bands at 30 k-points) on 4 vCPUs (Intel Xeon).", "r²SCAN+SOC single point with band energies (9 atoms, 36 k-points, bands at 15 k-points): 14 s on 16 vCPUs (Intel Xeon).", "Together these used 53 vCPU-minutes."]}}